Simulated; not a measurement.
{"series": "elimination from an adsorbed fragment, as the face changes (reaction: SiH₂Cl* + H* → SiH₂* + HCl(g); crystal: 4H-SiC; cover of the other sites: H; site: an atom of a step's edge and the lower terrace's nearest)", "what_changes": "the face", "about": "These values are gathered from the members' own records, and the series may have further members that aren't given here. A pair of members is compared in the methods that have both. The methods disagree on it if two put it in opposite orders, each by more than any stated margin, and it's otherwise too close to tell if one is within that margin. Signs are counted likewise. A percentage is null where the mean size is within the margin. Agreement between methods doesn't show that they're right.", "quantities": [{"quantity": "the barrier from the lowest earlier minimum on the surface to the saddle, in eV", "methods_and_checks": ["Plane-wave PAW DFT on slabs in the DFT code, with no zero-point terms. A learned potential proposed the structures, r²SCAN+rVV10 converged them, and any other method is a single point on those. This sort of step hasn't been checked against measurements. Where 17 of our saddles' energies from the gas were set against experiments, mostly for small molecules on silicon and metals, r²SCAN+rVV10 was off by 0.38 eV on average (70% of their mean size), and too low in 16. On the same structures the error was 0.30 eV (55%) in rev-vdW-DF2, 0.28 eV (51%) in RPBE. RPBE has no dispersion term, so can put a state that dispersion binds, as it does a large adsorbed molecule, far too high. The methods' agreement is therefore also counted without it. A value “on a cluster” is a hybrid's on the slab, corrected to the named method on a cluster that is cut from it, and so isn't independent of that hybrid's."], "members": [{"member": "(000-1) with bilayer steps, at an atom of a step's edge and the lower terrace's nearest (Si–SiH₂Cl and C–H)", "r²SCAN+rVV10": 3.02, "CCSD(T) on a cluster": 3.22, "HSE06-D3(BJ)": 2.93, "rev-vdW-DF2": 2.85, "RPBE": 3.24, "ωB97M-V": 3.18}, {"member": "(0001) with bilayer steps, at an atom of a step's edge and the lower terrace's nearest (C–SiH₂Cl and Si–H)", "r²SCAN+rVV10": 2.46, "CCSD(T) on a cluster": 2.8, "HSE06-D3(BJ)": 2.44, "rev-vdW-DF2": 2.26, "RPBE": 2.34, "ωB97M-V": 2.78}], "agreement": {"margin": 0.03, "all methods but CCSD(T) on a cluster and RPBE": {"on_each_member's_sign": {"agree": 2, "disagree": 0}, "on_each_pair's_order": {"agree": 1, "disagree": 0}}, "all methods": {"on_each_member's_sign": {"agree": 2, "disagree": 0}, "on_each_pair's_order": {"agree": 1, "disagree": 0}}, "HSE06-D3(BJ) against r²SCAN+rVV10": {"on_each_member's_sign": {"agree": 2, "disagree": 0}, "on_each_pair's_order": {"agree": 1, "disagree": 0}, "mean_difference": -0.055, "mean_absolute_difference_as_percent_of_the_mean_size": 2.0, "mean_absolute_difference_in_changes_between_members_as_percent_of_their_mean_size": 12.5}, "rev-vdW-DF2 against r²SCAN+rVV10": {"on_each_member's_sign": {"agree": 2, "disagree": 0}, "on_each_pair's_order": {"agree": 1, "disagree": 0}, "mean_difference": -0.185, "mean_absolute_difference_as_percent_of_the_mean_size": 6.8, "mean_absolute_difference_in_changes_between_members_as_percent_of_their_mean_size": 5.4}, "ωB97M-V against r²SCAN+rVV10": {"on_each_member's_sign": {"agree": 2, "disagree": 0}, "on_each_pair's_order": {"agree": 1, "disagree": 0}, "mean_difference": 0.24, "mean_absolute_difference_as_percent_of_the_mean_size": 8.8, "mean_absolute_difference_in_changes_between_members_as_percent_of_their_mean_size": 28.6}, "CCSD(T) on a cluster against r²SCAN+rVV10": {"on_each_member's_sign": {"agree": 2, "disagree": 0}, "on_each_pair's_order": {"agree": 1, "disagree": 0}, "mean_difference": 0.27, "mean_absolute_difference_as_percent_of_the_mean_size": 9.9, "mean_absolute_difference_in_changes_between_members_as_percent_of_their_mean_size": 25.0}, "RPBE against r²SCAN+rVV10": {"on_each_member's_sign": {"agree": 2, "disagree": 0}, "on_each_pair's_order": {"agree": 1, "disagree": 0}, "mean_difference": 0.05, "mean_absolute_difference_as_percent_of_the_mean_size": 6.2, "mean_absolute_difference_in_changes_between_members_as_percent_of_their_mean_size": 60.7}}}, {"quantity": "the largest rise on the whole way from the reactants to the products, any desorption included, in eV", "methods_and_checks": ["Plane-wave PAW DFT on slabs in the DFT code, with no zero-point terms. A learned potential proposed the structures, r²SCAN+rVV10 converged them, and any other method is a single point on those. This sort of step hasn't been checked against measurements. Where 17 of our saddles' energies from the gas were set against experiments, mostly for small molecules on silicon and metals, r²SCAN+rVV10 was off by 0.38 eV on average (70% of their mean size), and too low in 16. On the same structures the error was 0.30 eV (55%) in rev-vdW-DF2, 0.28 eV (51%) in RPBE. RPBE has no dispersion term, so can put a state that dispersion binds, as it does a large adsorbed molecule, far too high. The methods' agreement is therefore also counted without it. A value “on a cluster” is a hybrid's on the slab, corrected to the named method on a cluster that is cut from it, and so isn't independent of that hybrid's."], "members": [{"member": "(000-1) with bilayer steps, at an atom of a step's edge and the lower terrace's nearest (Si–SiH₂Cl and C–H)", "r²SCAN+rVV10": 3.02, "CCSD(T) on a cluster": 3.22, "HSE06-D3(BJ)": 2.93, "rev-vdW-DF2": 2.85, "RPBE": 3.24, "ωB97M-V": 3.18}, {"member": "(0001) with bilayer steps, at an atom of a step's edge and the lower terrace's nearest (C–SiH₂Cl and Si–H)", "r²SCAN+rVV10": 2.46, "CCSD(T) on a cluster": 2.8, "HSE06-D3(BJ)": 2.44, "rev-vdW-DF2": 2.26, "RPBE": 2.34, "ωB97M-V": 2.78}], "agreement": {"margin": 0.03, "all methods but CCSD(T) on a cluster and RPBE": {"on_each_member's_sign": {"agree": 2, "disagree": 0}, "on_each_pair's_order": {"agree": 1, "disagree": 0}}, "all methods": {"on_each_member's_sign": {"agree": 2, "disagree": 0}, "on_each_pair's_order": {"agree": 1, "disagree": 0}}, "HSE06-D3(BJ) against r²SCAN+rVV10": {"on_each_member's_sign": {"agree": 2, "disagree": 0}, "on_each_pair's_order": {"agree": 1, "disagree": 0}, "mean_difference": -0.055, "mean_absolute_difference_as_percent_of_the_mean_size": 2.0, "mean_absolute_difference_in_changes_between_members_as_percent_of_their_mean_size": 12.5}, "rev-vdW-DF2 against r²SCAN+rVV10": {"on_each_member's_sign": {"agree": 2, "disagree": 0}, "on_each_pair's_order": {"agree": 1, "disagree": 0}, "mean_difference": -0.185, "mean_absolute_difference_as_percent_of_the_mean_size": 6.8, "mean_absolute_difference_in_changes_between_members_as_percent_of_their_mean_size": 5.4}, "ωB97M-V against r²SCAN+rVV10": {"on_each_member's_sign": {"agree": 2, "disagree": 0}, "on_each_pair's_order": {"agree": 1, "disagree": 0}, "mean_difference": 0.24, "mean_absolute_difference_as_percent_of_the_mean_size": 8.8, "mean_absolute_difference_in_changes_between_members_as_percent_of_their_mean_size": 28.6}, "CCSD(T) on a cluster against r²SCAN+rVV10": {"on_each_member's_sign": {"agree": 2, "disagree": 0}, "on_each_pair's_order": {"agree": 1, "disagree": 0}, "mean_difference": 0.27, "mean_absolute_difference_as_percent_of_the_mean_size": 9.9, "mean_absolute_difference_in_changes_between_members_as_percent_of_their_mean_size": 25.0}, "RPBE against r²SCAN+rVV10": {"on_each_member's_sign": {"agree": 2, "disagree": 0}, "on_each_pair's_order": {"agree": 1, "disagree": 0}, "mean_difference": 0.05, "mean_absolute_difference_as_percent_of_the_mean_size": 6.2, "mean_absolute_difference_in_changes_between_members_as_percent_of_their_mean_size": 60.7}}}, {"quantity": "the reaction energy, in eV", "methods_and_checks": ["Plane-wave PAW DFT on slabs in the DFT code, with no zero-point terms. A learned potential proposed the structures, r²SCAN+rVV10 converged them, and any other method is a single point on those. This sort of step hasn't been checked against measurements. Where 17 of our saddles' energies from the gas were set against experiments, mostly for small molecules on silicon and metals, r²SCAN+rVV10 was off by 0.38 eV on average (70% of their mean size), and too low in 16. On the same structures the error was 0.30 eV (55%) in rev-vdW-DF2, 0.28 eV (51%) in RPBE. RPBE has no dispersion term, so can put a state that dispersion binds, as it does a large adsorbed molecule, far too high. The methods' agreement is therefore also counted without it. A value “on a cluster” is a hybrid's on the slab, corrected to the named method on a cluster that is cut from it, and so isn't independent of that hybrid's."], "members": [{"member": "(000-1) with bilayer steps, at an atom of a step's edge and the lower terrace's nearest (Si–SiH₂Cl and C–H)", "r²SCAN+rVV10": 1.8, "CCSD(T) on a cluster": 1.74, "HSE06-D3(BJ)": 1.73, "rev-vdW-DF2": 1.66, "RPBE": 1.46, "ωB97M-V": 1.78}, {"member": "(0001) with bilayer steps, at an atom of a step's edge and the lower terrace's nearest (C–SiH₂Cl and Si–H)", "r²SCAN+rVV10": 1.6, "CCSD(T) on a cluster": 1.61, "HSE06-D3(BJ)": 1.55, "rev-vdW-DF2": 1.43, "RPBE": 1.01, "ωB97M-V": 1.69}], "agreement": {"margin": 0.03, "all methods but CCSD(T) on a cluster and RPBE": {"on_each_member's_sign": {"agree": 2, "disagree": 0}, "on_each_pair's_order": {"agree": 1, "disagree": 0}}, "all methods": {"on_each_member's_sign": {"agree": 2, "disagree": 0}, "on_each_pair's_order": {"agree": 1, "disagree": 0}}, "HSE06-D3(BJ) against r²SCAN+rVV10": {"on_each_member's_sign": {"agree": 2, "disagree": 0}, "on_each_pair's_order": {"agree": 1, "disagree": 0}, "mean_difference": -0.06, "mean_absolute_difference_as_percent_of_the_mean_size": 3.5, "mean_absolute_difference_in_changes_between_members_as_percent_of_their_mean_size": 10.0}, "rev-vdW-DF2 against r²SCAN+rVV10": {"on_each_member's_sign": {"agree": 2, "disagree": 0}, "on_each_pair's_order": {"agree": 1, "disagree": 0}, "mean_difference": -0.155, "mean_absolute_difference_as_percent_of_the_mean_size": 9.1, "mean_absolute_difference_in_changes_between_members_as_percent_of_their_mean_size": 15.0}, "ωB97M-V against r²SCAN+rVV10": {"on_each_member's_sign": {"agree": 2, "disagree": 0}, "on_each_pair's_order": {"agree": 1, "disagree": 0}, "mean_difference": 0.035, "mean_absolute_difference_as_percent_of_the_mean_size": 3.2, "mean_absolute_difference_in_changes_between_members_as_percent_of_their_mean_size": 55.0}, "CCSD(T) on a cluster against r²SCAN+rVV10": {"on_each_member's_sign": {"agree": 2, "disagree": 0}, "on_each_pair's_order": {"agree": 1, "disagree": 0}, "mean_difference": -0.025, "mean_absolute_difference_as_percent_of_the_mean_size": 2.1, "mean_absolute_difference_in_changes_between_members_as_percent_of_their_mean_size": 35.0}, "RPBE against r²SCAN+rVV10": {"on_each_member's_sign": {"agree": 2, "disagree": 0}, "on_each_pair's_order": {"agree": 1, "disagree": 0}, "mean_difference": -0.465, "mean_absolute_difference_as_percent_of_the_mean_size": 27.4, "mean_absolute_difference_in_changes_between_members_as_percent_of_their_mean_size": 125.0}}}]}